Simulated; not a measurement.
{"formula": "Sr7Zr(BO3)6", "space_group": "R-3", "property": "phonon spectrum", "method": {"name": "harmonic phonons by finite displacements in r²SCAN", "program": "The DFT code for the forces and phonopy 4.13 for the interpolation, with our own scripts for the force constants and sums", "known_error": "In our tests of r²SCAN on insulators without moments, the highest optical frequency at Γ, without any longitudinal shift, was typically 1.3% from the measured one (91 crystals) and the entropy at 298 K 1.2% (62), with nine in ten within about 6 and 4%, but one soft polar mode was 30% too low."}, "notes": ["The force constants are from frozen waves at 4 distinct wavevectors, on a superlattice that is at least 15 Å across.", "The LO–TO splitting is from Born charges and ε∞ found by perturbation theory with r²SCAN.", "The optical frequencies at Γ are without the shift of the longitudinal modes.", "The sums over the modes are given whether or not the crystal survives to each temperature, and leave out anharmonicity and thermal expansion.", "An instability between the calculated wavevectors could be missed, as could a weak one to a uniform strain.", "The Debye temperature is that of a Debye spectrum with the same mean frequency, and can lie far from the usual one, which rests on the sound waves.", "The dispersion's lines are in the reciprocal axes of the conventional cell, and run from Γ up to the wave that doubles the primitive cell. A point with * is interpolated, which is least sure for the lowest branches, and can make a real mode imaginary. At ζ = 0 the longitudinal modes have their shift for that direction. Only the lowest and the highest modes are listed, and … stands for the rest.", "Wavevectors q are in the reciprocal axes of the conventional cell. After ≡ comes the shortest equivalent one.", "The remaining notes are on the crystal's structure and ground state.", "The gap in r²SCAN is typically 20 to 30% too narrow, by our tests."], "values": {"has_imaginary_modes": false, "highest_frequency_cm-1": 1393, "optical_frequencies_at_gamma_cm-1": [56, 68, 90, 90, 100, 100, 100, 100, 102, 104, 119, 119, 131, 131, 138, 141, 147, 148, 148, 148, 148, 155, 156, 168, 168, 171, 171, 193, 195, 195, 196, 196, 212, 223, 228, 231, 231, 232, 232, 243, 248, 252, 252, 262, 262, 283, 283, 292, 292, 305, 322, 322, 334, 336, 347, 347, 370, 575, 576, 577, 577, 579, 579, 611, 619, 619, 627, 627, 628, 743, 743, 749, 760, 760, 766, 926, 936, 936, 939, 939, 967, 1150, 1154, 1154, 1185, 1185, 1266, 1338, 1338, 1348, 1358, 1358, 1368], "highest_longitudinal_frequency_at_gamma_cm-1": 1393, "frequencies_at_zone_boundary_cm-1": {"q = (0, 1/2, 1) ≡ (1/2, 1/2, 0)": [54, 62, 64, 68, 70, 75, 81, 89, 93, 98, 99, 104, 110, 113, 114, 124, 130, 131, 138, 141, 141, 144, 147, 152, 157, 160, 162, 167, 180, 186, 188, 189, 199, 202, 207, 214, 220, 221, 226, 226, 228, 242, 245, 248, 263, 264, 269, 273, 279, 287, 289, 291, 296, 325, 330, 337, 344, 350, 386, 388, 573, 576, 577, 582, 582, 582, 616, 616, 620, 621, 624, 637, 742, 745, 753, 762, 764, 765, 929, 936, 937, 940, 941, 964, 1154, 1159, 1165, 1172, 1178, 1287, 1332, 1337, 1343, 1363, 1386, 1392], "q = (1/2, 0, 1/2)": [54, 58, 62, 66, 68, 69, 79, 91, 100, 104, 106, 107, 112, 115, 120, 123, 129, 131, 133, 140, 145, 145, 150, 158, 160, 164, 165, 170, 170, 178, 184, 192, 193, 200, 205, 208, 221, 222, 230, 231, 233, 237, 241, 249, 259, 262, 263, 272, 275, 288, 290, 297, 299, 330, 334, 340, 348, 350, 369, 390, 573, 576, 576, 578, 582, 583, 614, 616, 621, 622, 627, 634, 742, 747, 750, 760, 763, 764, 932, 936, 939, 939, 939, 966, 1156, 1163, 1178, 1180, 1193, 1276, 1332, 1349, 1355, 1361, 1363, 1384], "q = (0, 0, 3/2) ≡ (0, 1, 1/2)": [54, 54, 58, 58, 76, 80, 89, 89, 92, 92, 93, 103, 106, 106, 112, 112, 130, 133, 133, 138, 148, 148, 150, 150, 163, 163, 164, 164, 170, 191, 192, 202, 202, 205, 205, 208, 219, 219, 227, 227, 230, 231, 238, 253, 253, 258, 258, 275, 284, 284, 304, 304, 305, 319, 332, 332, 356, 356, 362, 382, 578, 579, 579, 582, 582, 584, 616, 616, 618, 618, 620, 641, 743, 743, 753, 764, 764, 764, 929, 936, 936, 941, 941, 967, 1158, 1168, 1168, 1170, 1170, 1282, 1328, 1337, 1337, 1363, 1392, 1392]}, "dispersion_cm-1": {"(ζ, 0, 0)": {"ζ = 0": [0, 0, 0, 56, 68, 90, 91, 100, 100, 100, 102, 102, 104, 119, 119, 131, 138, 140, 141, "…", 1338, 1348, 1358, 1358, 1368, 1393], "ζ = 3/4*": [54, 60, 63, 68, 75, 82, 84, 88, 93, 96, 99, 104, 108, 110, 117, "…", 1338, 1341, 1365, 1385, 1391], "ζ = 3/2": [54, 62, 64, 68, 70, 75, 81, 89, 93, 98, 99, 104, 110, 113, 114, "…", 1337, 1343, 1363, 1386, 1392]}, "(ζ, ζ, 0)": {"ζ = 0": [0, 0, 0, 56, 68, 90, 91, 100, 100, 100, 102, 102, 104, 119, 119, 131, 138, 140, 141, "…", 1338, 1348, 1358, 1358, 1368, 1393], "ζ = 1/3*": [46, 50, 56, 63, 76, 80, 87, 90, 96, 97, 101, 104, 109, 110, 119, "…", 1341, 1347, 1360, 1382, 1393], "ζ = 1/2": [54, 62, 64, 68, 70, 75, 81, 89, 93, 98, 99, 104, 110, 113, 114, "…", 1337, 1343, 1363, 1386, 1392]}, "(0, 0, ζ)": {"ζ = 0": [0, 0, 0, 56, 68, 90, 90, 100, 100, 100, 100, 104, 109, 119, 119, 131, 131, 138, 143, 147, 148, 148, 148, 148, "…", 1268, 1338, 1338, 1348, 1358, 1358, 1372], "ζ = 3/4*": [61, 61, 65, 68, 68, 70, 84, 86, 86, 103, 103, 107, 114, 114, 124, 124, 128, 134, 141, 142, 142, 147, "…", 1292, 1336, 1337, 1337, 1370, 1381, 1381], "ζ = 3/2": [54, 54, 58, 58, 77, 80, 89, 89, 92, 92, 93, 103, 106, 106, 112, 112, 130, 133, 133, 138, 148, 148, 150, "…", 1282, 1328, 1337, 1337, 1363, 1392, 1392]}}, "density_of_states": {"bin_width_cm-1": 100, "percent_of_modes": [10, 24, 20, 8, 0, 6, 6, 6, 0, 6, 0, 5, 1, 6]}, "mean_frequency_cm-1": 461, "mean_frequency_by_element_cm-1": {"Sr": 131, "Zr": 238, "B": 896, "O": 456}, "debye_temperature_of_the_mean_frequency_K": 884, "widest_gap_cm-1": 183, "branch_groups": [{"branches": 53, "range_cm-1": [0, 308], "kinetic_energy_percent": {"O": 52, "Sr": 39}}, {"branches": 7, "range_cm-1": [319, 416], "kinetic_energy_percent": {"O": 76, "Zr": 13}}, {"branches": 6, "range_cm-1": [573, 584], "kinetic_energy_percent": {"O": 91}}, {"branches": 6, "range_cm-1": [611, 641], "kinetic_energy_percent": {"O": 87, "B": 12}}, {"branches": 6, "range_cm-1": [742, 766], "kinetic_energy_percent": {"B": 78, "O": 22}}, {"branches": 5, "range_cm-1": [926, 941], "kinetic_energy_percent": {"O": 97}}, {"branches": 1, "range_cm-1": [964, 967], "kinetic_energy_percent": {"O": 100}}, {"branches": 6, "range_cm-1": [1150, 1293], "kinetic_energy_percent": {"B": 70, "O": 30}}, {"branches": 6, "range_cm-1": [1328, 1393], "kinetic_energy_percent": {"B": 74, "O": 26}}], "zero_point_energy_meV_per_atom": 85.7, "vibrational_free_energy_meV_per_atom": {"50 K": 85, "100 K": 83, "200 K": 73, "298 K": 55, "600 K": -31, "1000 K": -198}, "vibrational_entropy_J_per_K_mol_atoms": {"50 K": 1.8, "100 K": 6.1, "200 K": 14.1, "298 K": 20.3, "600 K": 34.0, "1000 K": 45.6}, "isochoric_heat_capacity_J_per_K_mol_atoms": {"50 K": 3.8, "100 K": 8.8, "200 K": 14.2, "298 K": 17.1, "600 K": 21.6, "1000 K": 23.5}, "isochoric_specific_heat_at_298_K_J_per_g_K": 0.519, "mean_on_site_force_constant_N_per_m": {"Sr": 111, "Zr": 410, "B": 619, "O": 299}, "rms_displacement_along_one_axis_at_298_K_Å": {"Sr": 0.096, "Zr": 0.07, "B": 0.086, "O": 0.109}, "rms_displacement_along_one_axis_at_0_K_Å": {"Sr": 0.043, "Zr": 0.034, "B": 0.054, "O": 0.063}, "rms_displacement_by_axis_at_298_K_Å": {"Sr": {"c": 0.093, "perpendicular to c": 0.098}, "Zr": {"c": 0.063, "perpendicular to c": 0.073}, "B": {"c": 0.086, "perpendicular to c": 0.086}, "O": {"c": 0.104, "perpendicular to c": 0.112}}}, "structure": {"cell": {"a": 12.511, "c": 9.448}, "sites": [["Sr", "3a", 0, 0, 0], ["Sr", "18f", 0.0415, 0.4618, 0.3177], ["Zr", "3b", 0, 0, 0.5], ["B", "18f", 0.055, 0.1997, 0.2426], ["O", "18f", 0.0093, 0.7441, 0.7973], ["O", "18f", 0.0423, 0.1575, 0.3837], ["O", "18f", 0.0501, 0.8678, 0.1564]], "relaxed_in": "r²SCAN", "starting_structure": "a calculated one from the Materials Cloud three-dimensional crystals database, as copied in the data set Massive Atomic Diversity"}, "ground_state": {"method": "r²SCAN", "program": "dft", "energy_above_hull_meV_per_atom": 0, "magnetic_order": "none"}, "notes_on_the_results": {"notes": ["The zone's boundary is listed only where a wave doubles the cell. The softest mode there has 69% of its kinetic energy on Sr and 27% on O. O moves furthest."]}, "run_times": {"this_property": ["r²SCAN single point (32 atoms, 32 k-points): 22 s on 4 vCPUs (AMD EPYC).", "r²SCAN single point, 149 runs: from 9 s (32 atoms, 32 k-points) to 66 s (64 atoms, 16 k-points) on 16 vCPUs, summing to 59 min.", "r²SCAN DFPT permittivity and Born charges with their ground state (32 atoms, 3×3×3 k-mesh, further k-points of its own for the field's response): 18 s on 16 vCPUs (AMD EPYC).", "phonopy, phonon spectrum and thermal properties from given force constants (32 atoms): 10 s on 4 vCPUs (AMD EPYC).", "phonopy, phonon density of states from given force constants (32 atoms): 5 s on 4 vCPUs (AMD EPYC).", "phonopy, phonon dispersion from given force constants (32 atoms): 3 s on 4 vCPUs (AMD EPYC).", "Together these used 16 vCPU-hours."]}}